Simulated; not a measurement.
{"formula": "Ag2GeS3", "space_group": "Cmc2_1", "property": "phonon spectrum", "method": {"name": "harmonic phonons by finite displacements in r²SCAN", "program": "The DFT code for the forces and phonopy 4.13 for the interpolation, with our own scripts for the force constants and sums", "known_error": "In our tests of r²SCAN on insulators without moments, the highest optical frequency at Γ, without any longitudinal shift, was typically 1.3% from the measured one (91 crystals) and the entropy at 298 K 1.2% (62), with nine in ten within about 6 and 4%, but one soft polar mode was 30% too low."}, "notes": ["The force constants are from frozen waves at 6 distinct wavevectors, on a superlattice that is at least 12 Å across.", "The LO–TO splitting is from Born charges and ε∞ found by perturbation theory with r²SCAN.", "The optical frequencies at Γ are without the shift of the longitudinal modes.", "The sums over the modes are given whether or not the crystal survives to each temperature, and leave out anharmonicity and thermal expansion.", "An instability between the calculated wavevectors could be missed, as could a weak one to a uniform strain.", "The Debye temperature is that of a Debye spectrum with the same mean frequency, and can lie far from the usual one, which rests on the sound waves.", "The dispersion's lines are in the reciprocal axes of the conventional cell, and run from Γ up to the wave that doubles the primitive cell. A point with * is interpolated, which is least sure for the lowest branches, and can make a real mode imaginary. At ζ = 0 the longitudinal modes have their shift for that direction.", "Wavevectors q are in the reciprocal axes of the conventional cell.", "The remaining notes are on the crystal's structure and ground state.", "r²SCAN puts Cu's and Ag's filled d levels too high, so such a compound's gap is typically 0.6 to 1.1 eV too narrow, and can close."], "caution": "The crystal's structure or ground state is in some doubt; see the notes after the results.", "values": {"has_imaginary_modes": false, "highest_frequency_cm-1": 441, "optical_frequencies_at_gamma_cm-1": [26, 32, 38, 41, 47, 49, 58, 62, 72, 96, 97, 114, 126, 143, 172, 178, 187, 208, 223, 224, 229, 230, 237, 245, 247, 275, 302, 326, 340, 377, 398, 414, 415], "highest_longitudinal_frequency_at_gamma_cm-1": 438, "frequencies_at_zone_boundary_cm-1": {"q = (1/2, 1/2, 0)": [17, 24, 28, 30, 38, 40, 46, 46, 57, 58, 67, 83, 98, 110, 116, 131, 145, 161, 178, 182, 216, 219, 226, 230, 232, 237, 243, 249, 274, 303, 324, 350, 386, 395, 418, 428], "q = (1/2, 1/2, 1/2)": [22, 22, 30, 30, 37, 37, 51, 51, 60, 60, 69, 69, 120, 120, 125, 125, 150, 150, 182, 182, 219, 219, 226, 226, 232, 232, 245, 245, 298, 298, 334, 334, 391, 391, 420, 420], "q = (0, 0, 1/2)": [23, 23, 30, 30, 33, 33, 44, 44, 63, 63, 66, 66, 113, 113, 117, 117, 151, 151, 180, 180, 223, 223, 227, 227, 233, 233, 243, 243, 301, 301, 337, 337, 391, 391, 415, 415], "q = (1, 0, 1/2)": [28, 28, 34, 34, 41, 41, 44, 44, 58, 58, 73, 73, 117, 117, 125, 125, 154, 154, 175, 175, 221, 221, 229, 229, 232, 232, 246, 246, 296, 296, 334, 334, 388, 388, 426, 426], "q = (1, 0, 0)": [29, 30, 31, 35, 37, 43, 43, 44, 50, 69, 71, 74, 98, 110, 122, 124, 152, 165, 177, 178, 206, 217, 224, 230, 239, 240, 242, 246, 274, 301, 326, 345, 379, 395, 414, 441]}, "dispersion_cm-1": {"(ζ, 0, 0)": {"ζ = 0": [0, 0, 0, 26, 32, 38, 41, 47, 49, 58, 62, 72, 96, 104, 114, 126, 143, 172, 178, 187, 208, 224, 226, 229, 230, 241, 245, 247, 275, 302, 326, 340, 377, 398, 415, 438], "ζ = 1/2*": [22, 25, 26, 35, 39, 40, 41, 43, 49, 62, 64, 72, 96, 107, 116, 130, 148, 168, 177, 183, 207, 219, 225, 229, 237, 239, 244, 247, 275, 301, 326, 342, 378, 397, 415, 440], "ζ = 1": [29, 30, 31, 35, 37, 43, 43, 44, 50, 69, 71, 74, 98, 110, 122, 124, 152, 165, 177, 178, 206, 217, 224, 230, 239, 240, 242, 246, 274, 301, 326, 345, 379, 395, 414, 441]}, "(0, ζ, 0)": {"ζ = 0": [0, 0, 0, 26, 32, 38, 41, 47, 49, 58, 63, 72, 96, 97, 117, 126, 143, 173, 178, 187, 208, 223, 224, 229, 237, 237, 247, 248, 275, 302, 326, 355, 390, 398, 414, 415], "ζ = 1/2*": [18, 22, 27, 34, 37, 43, 44, 47, 58, 60, 67, 81, 97, 111, 113, 129, 145, 161, 175, 185, 215, 219, 226, 231, 232, 237, 243, 249, 274, 303, 324, 351, 390, 396, 413, 429], "ζ = 1": [29, 30, 31, 35, 37, 43, 43, 44, 50, 69, 71, 74, 98, 110, 122, 124, 152, 165, 177, 178, 206, 217, 224, 230, 239, 240, 242, 246, 274, 301, 326, 345, 379, 395, 414, 441]}, "(0, 0, ζ)": {"ζ = 0": [0, 0, 0, 26, 33, 38, 41, 47, 49, 58, 62, 72, 96, 97, 114, 126, 143, 172, 178, 187, 223, 224, 227, 229, 230, 237, 245, 248, 284, 302, 340, 345, 377, 400, 414, 415], "ζ = 1/4*": [19, 20, 24, 32, 36, 36, 43, 45, 55, 58, 64, 70, 97, 104, 116, 124, 144, 166, 178, 184, 223, 224, 225, 230, 231, 236, 242, 247, 291, 302, 339, 342, 381, 398, 415, 415], "ζ = 1/2": [23, 23, 30, 30, 33, 33, 44, 44, 63, 63, 66, 66, 113, 113, 117, 117, 151, 151, 180, 180, 223, 223, 227, 227, 233, 233, 243, 243, 301, 301, 337, 337, 391, 391, 415, 415]}}, "density_of_states": {"bin_width_cm-1": 25, "percent_of_modes": [4, 18, 10, 2, 8, 5, 3, 5, 6, 16, 0, 3, 3, 5, 0, 6, 4, 2]}, "mean_frequency_cm-1": 178, "mean_frequency_by_element_cm-1": {"Ag": 65, "Ge": 196, "S": 247}, "debye_temperature_of_the_mean_frequency_K": 341, "widest_gap_cm-1": 25, "branch_groups": [{"branches": 12, "range_cm-1": [0, 83], "kinetic_energy_percent": {"Ag": 82, "S": 11}}, {"branches": 4, "range_cm-1": [96, 131], "kinetic_energy_percent": {"Ge": 48, "Ag": 27, "S": 25}}, {"branches": 4, "range_cm-1": [143, 187], "kinetic_energy_percent": {"S": 59, "Ge": 30, "Ag": 11}}, {"branches": 8, "range_cm-1": [206, 249], "kinetic_energy_percent": {"S": 89}}, {"branches": 2, "range_cm-1": [274, 303], "kinetic_energy_percent": {"S": 82, "Ge": 18}}, {"branches": 2, "range_cm-1": [324, 355], "kinetic_energy_percent": {"S": 84, "Ge": 16}}, {"branches": 2, "range_cm-1": [377, 400], "kinetic_energy_percent": {"S": 81, "Ge": 19}}, {"branches": 2, "range_cm-1": [413, 441], "kinetic_energy_percent": {"S": 65, "Ge": 35}}], "zero_point_energy_meV_per_atom": 33.0, "vibrational_free_energy_meV_per_atom": {"50 K": 31, "100 K": 25, "200 K": 1, "298 K": -34, "600 K": -182, "1000 K": -436}, "vibrational_entropy_J_per_K_mol_atoms": {"50 K": 8.1, "100 K": 16.5, "200 K": 29.2, "298 K": 38.0, "600 K": 54.7, "1000 K": 67.3}, "isochoric_heat_capacity_J_per_K_mol_atoms": {"50 K": 9.3, "100 K": 15.3, "200 K": 21.0, "298 K": 22.9, "600 K": 24.4, "1000 K": 24.7}, "isochoric_specific_heat_at_298_K_J_per_g_K": 0.358, "mean_on_site_force_constant_N_per_m": {"Ag": 43, "Ge": 230, "S": 134}, "rms_displacement_along_one_axis_at_298_K_Å": {"Ag": 0.208, "Ge": 0.111, "S": 0.143}, "rms_displacement_along_one_axis_at_0_K_Å": {"Ag": 0.06, "Ge": 0.043, "S": 0.056}, "rms_displacement_by_axis_at_298_K_Å": {"Ag": {"a": 0.22, "b": 0.201, "c": 0.202}, "Ge": {"a": 0.113, "b": 0.11, "c": 0.11}, "S": {"a": 0.146, "b": 0.139, "c": 0.144}}}, "measured": ["Measured: standard entropy 239.1 J/(mol K) (298 K, EMF)."], "structure": {"cell": {"a": 11.814, "b": 7.04, "c": 6.451}, "sites": [["Ag", "8b", 0.1549, 0.1475, 0], ["Ge", "4a", 0, 0.3407, 0.4713], ["S", "4a", 0, 0.3592, 0.8348], ["S", "8b", 0.1565, 0.1956, 0.3889]], "relaxed_in": "r²SCAN", "starting_structure": "a calculated one from the Materials Project"}, "ground_state": {"method": "r²SCAN", "program": "dft", "energy_above_hull_meV_per_atom": 5, "magnetic_order": "none"}, "notes_on_the_results": {"notes": ["The zone's boundary is listed only where a wave doubles the cell. The softest mode there has 82% of its kinetic energy on Ag and 15% on S. Ag moves furthest.", "The remaining notes are on the crystal's structure and ground state.", "The crystal lies 5 meV per atom above another structure of this formula, one from our own calculations in space group Cc."]}, "run_times": {"this_property": ["r²SCAN single point (12 atoms, 256 k-points): 34 s on 4 vCPUs (AMD EPYC).", "r²SCAN single point, 89 runs: from 17 s (12 atoms, 256 k-points) to 67 s (24 atoms, 128 k-points) on 16 vCPUs, summing to 60 min.", "r²SCAN DFPT permittivity and Born charges with their ground state (12 atoms, 96 k-points, further k-points of its own for the field's response): 66 s on 16 vCPUs (AMD EPYC).", "phonopy, phonon spectrum and thermal properties from given force constants (12 atoms): 3 s on 4 vCPUs (AMD EPYC).", "phonopy, phonon density of states from given force constants (12 atoms): 2 s on 4 vCPUs (AMD EPYC).", "phonopy, phonon dispersion from given force constants (12 atoms): 2 s on 4 vCPUs (AMD EPYC).", "Together these used 16 vCPU-hours."]}}